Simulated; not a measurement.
{"formula": "Ca5Ga6O14", "space_group": "Cmc2_1", "property": "surface energy and band edges", "of": {"face": "(1 1 1)", "terminations": ["GaO (out of CaGaO2), with Ca at 0.15 Å, O (out of GaO) at 0.33 Å and 3 O at 1.00 Å beneath it as cut", "O, with Ga (out of GaO) at 0.17 Å, CaO (out of CaGaO2) at 0.49 Å and O at 0.86 Å beneath it as cut"]}, "method": {"name": "r²SCAN on a slab", "program": "dft"}, "notes": ["Those differ slightly, which adds to the error of any difference between the runs, and can by itself fail a check.", "The cut isn't flat, but goes round some atoms.", "The slab's two sides differ, so its energy and stress are their means, and any pair of numbers is in the order of the terminations.", "The slab is bare and stoichiometric. A learned potential (PET-OMat) chose its cut.", "The remaining notes are on the crystal's structure and ground state.", "The gap in r²SCAN is typically 20 to 30% too narrow, by our tests."], "caution": "Some of these results are doubtful; see the notes after them.", "values": {"mean_surface_energy_J_per_m2": null, "ionisation_energy_eV": null, "electron_affinity_eV": null}, "structure": {"cell": {"a": 11.49, "b": 11.269, "c": 10.473}, "sites": [["Ca", "4a", 0, 0.0268, 0], ["Ca", "8b", 0.1427, 0.316, 0.0452], ["Ca", "8b", 0.1586, 0.3999, 0.4974], ["Ga", "4a", 0, 0.1997, 0.3049], ["Ga", "4a", 0, 0.4997, 0.2799], ["Ga", "8b", 0.1437, 0.1453, 0.7371], ["Ga", "8b", 0.244, 0.097, 0.2687], ["O", "4a", 0, 0.1129, 0.6723], ["O", "4a", 0, 0.2005, 0.1314], ["O", "4a", 0, 0.3534, 0.3672], ["O", "4a", 0, 0.4884, 0.1082], ["O", "8b", 0.1253, 0.1245, 0.3794], ["O", "8b", 0.1263, 0.4342, 0.8665], ["O", "8b", 0.1608, 0.1494, 0.9096], ["O", "8b", 0.2138, 0.2781, 0.6626], ["O", "8b", 0.2346, 0.028, 0.654]], "relaxed_in": "r²SCAN", "starting_structure": "a calculated one from the Materials Project", "slab": {"atoms": 150, "thickness_A": 19.1, "surface_cell": {"a": 8.05, "b": 13.21, "gamma": 89.3}}}, "ground_state": {"method": "r²SCAN", "program": "dft", "energy_above_hull_meV_per_atom": 2, "magnetic_order": "none"}, "notes_on_the_results": {"notes": ["As cut, the slab has an electric field inside, from a polar cut or from charge that passes between its sides, and it wasn't relaxed. Another termination of this face needn't have one. Such a field tilts a slab's levels, and makes its energy depend on its thickness. So its figures are unreliable, and none is given as a value.", "The cut breaks 11.3 Ca–O (2.30 to 2.56 Å) and 3.8 Ga–O (1.84 to 1.90 Å) bonds per nm², besides 0.9 Ca–O (3.20 Å) contacts, for the two new faces together."], "on_the_method": {"known_error": "None applies, since it gives no value."}}, "run_times": {"this_property": ["The learned potential PET-OMat, first guess at the structure, which DFT may not use (50 atoms): 13 s on 4 vCPUs (Intel Xeon).", "The learned potential PET-OMat, screening and relaxations of candidate slabs, 6 runs: from 2.5 min (at most 128 atoms, 1 face) to 19 min (at most 200 atoms, 8 faces) on 16 vCPUs (AMD EPYC), summing to 47 min.", "r²SCAN relaxation in a fixed cell, 6 runs (4 k-points, cell with vacuum): from 46 s (100 atoms, 6 steps) to 2.5 min (150 atoms, 6 steps) on 16 vCPUs (AMD EPYC), summing to 9.0 min.", "r²SCAN single point, 13 runs: from 16 s (50 atoms, 3×3×3 k-mesh) to 1.7 min (150 atoms, 6 k-points, cell with vacuum) on 16 vCPUs (AMD EPYC), summing to 14 min.", "r²SCAN single point, 3 runs (50 atoms): from 35 s (18 k-points) to 49 s (20 k-points) on 4 vCPUs (AMD EPYC), summing to 2.1 min.", "r²SCAN single point with band energies, 3 runs (150 atoms, cell with vacuum): from 3.4 min (4 k-points, bands at 12 k-points) to 6.2 min (6 k-points, bands at 14 k-points) on 16 vCPUs (AMD EPYC), summing to 14 min.", "r²SCAN single point with band energies, 2 runs (50 atoms, bands at 1 k-point): 26 s (8 k-points) and 38 s (16 k-points) on 4 vCPUs (AMD EPYC).", "r²SCAN single point, 2 runs (100 atoms, cell with vacuum): 3.8 min (9 k-points) and 13 min (49 k-points) on 16 vCPUs (AMD EPYC).", "HSE06 single point with band energies (50 atoms, 8 k-points, bands at 1 k-point): 81 s on 16 vCPUs (AMD EPYC).", "HSE06 single point, 2 runs (100 atoms, 4 k-points, cell with vacuum): 89 min each on 32 vCPUs.", "Together these used 122 vCPU-hours.", "These runs were for 5 cuts of its faces together."]}}